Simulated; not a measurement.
{"formula": "CaMgSi", "space_group": "Pnma", "property": "relaxed structure and ground state", "method": {"name": "B3LYP", "program": "dft", "in_general": "The crystal is relaxed with density functional theory in a plane-wave PAW code, using B3LYP, a hybrid functional that was fitted to molecules, with a fifth of exact exchange, with spin. DFT starts from a learned potential's guess (PET-MAD or PET-OMat) where that lies near the starting structure, and from the starting structure too where the guess goes far. A few collinear magnetic orders are tried wherever a moment survives, and the relaxation keeps the starting symmetry unless such an order lowers it. All this is at 0 K, for perfectly ordered crystals, without zero-point energy, spin–orbit coupling, a Hubbard U or long-range dispersion forces. Here r²SCAN relaxes each crystal first and searches its magnetic orders. B3LYP then relaxes it again on a coarser k-mesh, and its energy is corrected to the usual mesh by the change that r²SCAN shows between the two. In HSE06, where we tested it, that leaves an error of about 2 meV per atom in an insulator, and up to 20 in a metal. Where both functionals give a crystal no moments and a gap of over 0.15 eV, and r²SCAN shows that the coarser mesh displaces its structure, that is corrected in the same way."}, "values": {"volume_Å3_per_atom": 23.17, "density_g_per_cm3": 2.21, "formation_energy_eV_per_atom": -0.52, "band_gap_eV": 0.87, "least_direct_gap_eV": 0.92, "magnetic_order": "none"}, "structure": {"cell": {"a": 7.518, "b": 4.44, "c": 8.33}, "sites": [["Ca", "4c", 0.0205, 0.25, 0.1798], ["Mg", "4c", 0.1428, 0.25, 0.5634], ["Si", "4c", 0.2708, 0.25, 0.8853]], "relaxed_in": "B3LYP", "starting_structure": "a measured one from the Crystallography Open Database", "before_relaxation": {"space_group": "Pnma", "cell": {"a": 7.475, "b": 4.427, "c": 8.315}, "sites": [["Ca", "4c", 0.0194, 0.25, 0.1808], ["Mg", "4c", 0.1442, 0.25, 0.5638], ["Si", "4c", 0.2707, 0.25, 0.8856]]}}, "measured": ["Measured at an unlisted temperature: a = 7.475 Å, b = 4.427 Å and c = 8.315 Å (Whalen et al., Chemistry of Materials, 2010; COD 4000954). The relaxed volume is 1.1% larger. In the measured cell, the relaxed fractional coordinates put every atom within 0.02 Å of its measured place."], "notes_on_the_results": {"notes": ["Relaxed CaMgSi: space group Pnma, 12 atoms in the primitive cell, 23.17 Å³ per atom, 2.21 g/cm³", "Neighbours: Ca has 5 Si (1 at 3.09, 2 at 3.17 and 2 at 3.21 Å), 6 Mg at 3.32 to 3.50 Å and 2 Ca at 3.74 Å. Mg has 4 Si (2 at 2.75, 1 at 2.83 and 1 at 2.85 Å), 2 Mg at 3.26 Å and 6 Ca at 3.32 to 3.50 Å. Si has 4 Mg (2 at 2.75, 1 at 2.83 and 1 at 2.85 Å) and 5 Ca (1 at 3.09, 2 at 3.17 and 2 at 3.21 Å).", "Formation energy: −0.520 eV per atom, from fcc Ca (space group Fm-3m), hcp Mg (space group P6_3/mmc) and Si (space group Fd-3m).", "Magnetism: no moments.", "r²SCAN had relaxed the crystal to 22.80 Å³ per atom.", "Band gap (B3LYP): 0.87 eV, indirect, from Γ to the zone-boundary point k = (0, 0.5, 0.5). The least direct gap is 0.92 eV, at Γ. On this structure r²SCAN's gap is 0.19 eV, and its least direct gap is 0.23 eV. Here k is in the reciprocal axes of the conventional cell."]}, "run_times": {"this_calculation": ["r²SCAN single point, 6 runs (12 atoms): from 6 s (54 k-points, light settings) to 19 s (192 k-points) on 4 vCPUs, summing to 64 s.", "r²SCAN relaxation (12 atoms, 72 k-points, 5 steps): 7 s on 16 vCPUs (AMD EPYC).", "B3LYP relaxation (12 atoms, 45 k-points, 5 steps): 31 s on 16 vCPUs (AMD EPYC).", "r²SCAN single point with band energies (12 atoms, 90 k-points, bands at 88 k-points): 6 s on 16 vCPUs (AMD EPYC).", "r²SCAN single point with band energies (12 atoms, 90 k-points, bands at 16 k-points): 20 s on 4 vCPUs (Intel Xeon).", "B3LYP single point (12 atoms, 54 k-points): 14 s on 16 vCPUs (AMD EPYC).", "B3LYP single point with band energies, 3 runs (12 atoms, 54 k-points): from 24 s (bands at 1 k-point) to 46 s (bands at 4 k-points) on 16 vCPUs (AMD EPYC), summing to 95 s.", "Together these used 46 vCPU-minutes."]}}